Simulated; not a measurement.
{"formula": "Hg2GeS4", "space_group": "I-4", "property": "spin–orbit splittings at the band edges", "method": {"name": "r²SCAN with spin–orbit coupling", "program": "dft", "known_error": "In our tests on 11 semiconductors with no atom heavier than tellurium, r²SCAN's split-off energies were typically 5% under the measured ones (in Carrier and Wei, arXiv:cond-mat/0403409), while its gaps are usually too narrow, and its spin splittings have had only one test against measurement (Sakano et al., arXiv:1205.3005)."}, "notes": ["The bands, and so the gap, were made self-consistent with spin–orbit coupling, with no atom moved.", "Coordinates of k are in the reciprocal axes of the conventional cell.", "The remaining notes are on the crystal's structure and ground state.", "The gap in r²SCAN is typically 20 to 30% too narrow, by our tests."], "structure": {"cell": {"a": 5.512, "c": 11.065}, "sites": [["Hg", "2a", 0, 0, 0], ["Hg", "2c", 0, 0.5, 0.25], ["Ge", "2b", 0, 0, 0.5], ["S", "8g", 0.1949, 0.2496, 0.6258]], "relaxed_in": "r²SCAN", "starting_structure": "a calculated one from the Open Quantum Materials Database"}, "values": {"r²SCAN_gap_without_the_coupling_eV": 1.4, "r²SCAN_gap_with_the_coupling_eV": 1.4, "valence_top_at": "zone-boundary point k = (0.5, 0.5, 0.5)", "conduction_bottom_at": "Γ", "valence_spin_splitting_meV": 2, "conduction_spin_splitting_meV": 0, "conduction_spin_splitting_coefficient_α_eV_Å": 0.05}, "ground_state": {"method": "r²SCAN", "program": "dft", "energy_above_hull_meV_per_atom": 12, "magnetic_order": "none"}, "notes_on_the_results": {"notes": ["Without the coupling, neither edge is a threefold level that lies clear of the other bands, so no split-off energy is given.", "Spins at the valence edge: the band's two branches lie 2.2 meV apart. The edge is a valley away from the k-points at which time reversal makes them meet, so it has no linear coefficient. Of such points the band comes nearest to the edge at Γ, 9.0 meV lower, near which its branches part by 2αk, with α of 0.05 eV Å across [0 0 1] and next to nothing along it.", "Spins at the conduction edge: the band's two branches lie within 1 meV of each other. Near Γ they part by 2αk, with a linear coefficient α of 0.05 eV Å across [0 0 1] and next to nothing along it. The spins turn the opposite way to k as k goes round the point, in Dresselhaus's pattern. Their component along any one axis makes up at most 50% of their squared length, with each direction of k weighted by its splitting squared. Rashba's pattern makes up 0% of the spins' squared length, with the same weights."]}, "run_times": {"this_property": ["r²SCAN+SOC single point with band energies (7 atoms, 4×4×4 k-mesh, with a search for the band edges over many further k-points): 20 s on 16 vCPUs (Intel Xeon)."]}}